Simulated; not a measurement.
{"formula": "EuCuScTe3", "space_group": "Cmcm", "property": "Mössbauer parameters", "of": {"nucleus": "151Eu"}, "method": {"name": "r²SCAN+rVV10", "program": "dft", "known_error": "In our tests its isomer shifts missed 26 measured ones by 1.3 mm/s on average, of a range of 14."}, "notes": ["The parameters are for atoms at rest. Velocities are for the γ ray of 21.54 keV. The coupling is eQVzz, for the ground level's tabulated quadrupole moment Q of +903 mb (Stone, IAEA, INDC(NDS)-0833, 2021).", "The isomer shift is against EuF₃, from the density at the nucleus by a straight line that is fitted to the measured shifts of 26 sites. It spreads the shifts of Eu(II) about half as widely again as they are measured. For Eu(III) it has held only in oxides and a fluoride. Beside Cl and Br, r²SCAN left that ion partly divalent, and its shift 4 mm/s too low. We haven't compared this nucleus's calculated couplings with measured ones.", "Spin–orbit coupling is left out, which can move the gradients at and beside Eu and Te. In our tests it moved some heavy elements' by next to nothing, and Bi's in Bi₂Se₃ by over half.", "The gradients are those of the magnetic state, whose order, uneven filling of the orbitals or slight distortion can give a site a gradient or an asymmetry that the structure's symmetry forbids.", "The remaining notes are on the crystal's structure and ground state.", "r²SCAN can make the volume of a compound of divalent Eu 5% too small.", "r²SCAN puts europium's filled 4f states too high, so the real gap may be much wider than r²SCAN's.", "r²SCAN+rVV10 can choose the wrong magnetic order, or give one to a crystal that really has none."], "caution": "The crystal's structure or ground state is in some doubt; see the notes after the results.", "values": {"sites": {"Eu": {"isomer_shift_mm_per_s": -12.8, "quadrupole_coupling_mm_per_s": -5.79, "Vzz_1e21_V_per_m2": -4.61, "asymmetry": 0.2, "Vzz_axis": "along a"}}}, "structure": {"cell": {"a": 4.211, "b": 14.063, "c": 10.856}, "sites": [["Eu", "4c", 0, 0.2423, 0.25], ["Cu", "4c", 0, 0.5302, 0.25], ["Sc", "4a", 0, 0, 0], ["Te", "4c", 0, 0.9206, 0.25], ["Te", "8f", 0, 0.3606, 0.5572]], "relaxed_in": "r²SCAN+rVV10", "starting_structure": "a calculated one from the Alexandria database"}, "ground_state": {"method": "r²SCAN+rVV10", "program": "dft", "energy_above_hull_meV_per_atom": 0, "magnetic_order": "ferromagnetic", "kind_of_order_is_decided_in_this_method": false}, "notes_on_the_results": {"notes": ["No hyperfine field is given, since in our tests at Eu and Gd its contact part was 3 to 8 times the whole measured field.", "The remaining notes are on the crystal's structure and ground state.", "The magnetic order is undecided, since the lowest states are too close to rank with confidence."]}, "run_times": {"this_property": ["r²SCAN+rVV10 single point with electric field gradients, 2 runs (12 atoms, spin-polarised): 30 s (288 k-points) and 3.4 min (600 k-points) on 16 vCPUs."]}}